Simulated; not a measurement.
{"formula": "K2Na4Be2O5", "space_group": "P4_2/mnm", "property": "point defect", "of": {"defect": "Mg on Na's site", "site": ["Na", "4e", 0, 0, 0.2256]}, "method": {"name": "r²SCAN supercell at one k-point, searched from several starting structures in PBEsol, corrected for its size, and set against HSE06's band edges", "program": "VASP 6.6.1, with our DFT code for the band edges and the permittivity, and pydefect 0.10.1 for the correction"}, "notes": ["Charges from +1 to −1 were calculated, in a supercell of 104 atoms whose images lie 11.8 Å apart. There, at one mean-value k-point, away from Γ, VASP relaxed eleven defect structures with PBEsol, and then, with r²SCAN, the best at each charge that the defect held. A relaxation stops, often at its first step in the second functional, once it is predicted to gain under 4 meV more in the first or 8 meV in the second, and that gain is counted. One that runs out of steps may have up to 50 meV left. The size correction (after Kumagai and Oba) uses a static permittivity of 6.4 to 7.3 by axis. Of two sites it is on the one that is lowest at a charge of +1, by 0.03 eV in PBEsol. Its other charges were started only there, and on another site its levels may differ.", "The remaining notes are on the crystal's structure and ground state.", "The gap in r²SCAN is typically 20 to 30% too narrow, by our tests."], "caution": "Some of these results are doubtful; see the notes after them.", "values": {"host_band_gap_eV": 4.14, "stable_charges": [1, 0], "further_charges_may_be_stable": true, "transition_levels": [{"charges": "+1/0", "above_valence_band_eV": 4.0, "below_conduction_band_eV": 0.14, "kind": "shallow donor"}], "formation_energy_with_fermi_level_at_valence_band_top_eV": {"+1": -2.16, "0": 1.85}, "formation_energy_with_fermi_level_in_mid_gap_eV": -0.08, "growth_for_these_energies": {"favours_the_defect": "most", "chemical_potentials_from_elements_at_0_K_eV": {"Mg": -1.63, "Na": -0.04}, "in_equilibrium_with": ["elemental K", "solid MgO from the Materials Project", "solid Na₂BeO₂ from the Materials Project", "solid KNa₅Be₈O₁₁ (structure by analogy)"]}}, "structure": {"cell": {"a": 5.923, "c": 9.948}, "sites": [["K", "4f", 0.32, 0.32, 0], ["Na", "4d", 0, 0.5, 0.25], ["Na", "4e", 0, 0, 0.2256], ["Be", "4g", 0.1873, 0.8127, 0], ["O", "2a", 0, 0, 0], ["O", "8j", 0.2257, 0.2257, 0.3619]], "relaxed_in": "r²SCAN", "starting_structure": "a calculated one from the Materials Project"}, "ground_state": {"method": "r²SCAN", "program": "our DFT code", "energy_above_hull_meV_per_atom": 0, "magnetic_order": "none"}, "notes_on_the_results": {"notes": ["Aligned by the mean electrostatic potential, HSE06's valence-band top lies 0.80 eV below r²SCAN's, and its conduction-band bottom 0.18 eV above r²SCAN's, whose gap is 3.17 eV with the supercell's settings. Unless it is said below, a deep level stays put while those edges move, so its depth changes by that edge's shift.", "The level (+1/0) is shallow: no deeper state of its electron was found by a search that began in PBEsol, and a hydrogen-like model with a calculated band mass of 0.45 free-electron masses binds it by roughly 0.14 eV.", "At a charge of +1, it has 5 O at 2.07 to 2.23 Å, where Na had 5 O at 2.24 to 2.46 Å.", "At a charge of −1 the extra electrons spread widely from each of the search's usual starting structures that settled in PBEsol, whose conduction band lies too low. So four distorted starting structures were relaxed again at a k-point where that band lies 0.67 eV higher. None gave a settled structure with those electrons localised in the gap. A DX centre isn't ruled out.", "O₂ is taken as no richer than at 1000 K and 1 bar, and all else is at 0 K. With the Fermi level less than 2.16 eV above the valence-band top its energy is below zero, so it would form until it had pushed the Fermi level back.", "Only the nearest neighbours are listed, so longer bonds may be left out. HSE06 often makes so wide a gap too narrow, by a few tenths of an eV or, in the widest, by over 2 eV, so levels may lie further from one edge or both than is given, and one just inside the true gap may be missed. The edges' error also passes into the formation energies of charged states, and of those with a shallow or localised carrier."], "on_the_method": {"known_error": "Twenty donors' levels were 0.15 eV from measured ones on average, but the seven deeper than 0.1 eV were 0.4 off and the worst 1.4; formation energies were 0.5 eV off for Schottky and Frenkel pairs, nearly all in halides, and a like calculation of neutral oxygen vacancies was 0.8 eV off."}}, "run_times": {"this_property": ["Our DFT code, r²SCAN single point (26 atoms, 36 k-points): 16 s on 4 vCPUs (Intel Xeon).", "Our DFT code, HSE06 single point with band energies (26 atoms, 18 k-points, bands at 1 k-point): 33 s on 16 vCPUs (AMD EPYC).", "Our DFT code, r²SCAN single point with band energies (26 atoms, 75 k-points, bands at 4 k-points): 12 s on 4 vCPUs (Intel Xeon).", "Our DFT code, r²SCAN DFPT Γ-point phonons, permittivity and Born charges with their ground state (26 atoms, 36 k-points, further k-points of its own for the field's response): 37 s on 16 vCPUs (AMD EPYC).", "pydefect, finite-size charge corrections, 10 runs: 2 to 3 s each on 4 vCPUs (AMD EPYC), summing to 28 s.", "Its runs, timed or not, include those on the perfect crystal, and any on an element, but not those behind its hull of competing phases."]}}